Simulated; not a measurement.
{"material": "amorphous SiO₂/largely crystalline HfO₂ with an oxide layer of 50% Gd and 50% Sm, at 3.6×10¹⁴ cations/cm²", "family": "thinner and thicker dipole layers between amorphous silica and largely crystalline hafnia", "design": {"dopant": "Sm", "codopant": "Gd", "share": 50, "cations": 4}, "added_cations_1e14_per_cm2": {"Gd": 1.81, "Sm": 1.81}, "method": "Learned potentials made this structure. NEP89 quenched the two films, and PET-MAD relaxed them, and then, with every mass set to 25 u, melted the middle of the stack at 5000 K, held it at 3200 K for 4.5 ps, cooled it to 1400 K in 9 ps and then to 100 K, and relaxed it. r²SCAN in VASP at 420 eV (PAW, Γ point, dipole correction) then relaxed it for up to 12 steps, towards 0.12 eV/Å. Atoms tagged 0 stayed where the potentials put them, and those tagged 2 moved as one body. A threshold shift is the vacuum step of a blank, which is the same stack with a layer of HfO₂, less this stack's. The learned potential is poor for open 4f shells, so it melted Y in place of Gd, and only the DFT relaxation tells the two apart. There Gd is trivalent, with its 4f electrons held in the core, so their levels are left out of the gap. The learned potential is poor for open 4f shells, so it melted Y in place of Sm, and only the DFT relaxation tells the two apart. There Sm is trivalent, with its 4f electrons held in the core, so their levels are left out of the gap. Our DFT code has no PAW file of Eu, Gd or Yb with 4f in the core, so VASP calculated these cells. The undoped ones are our DFT code's. The blank's layer has as many cations as this one. What HSE06 adds to the blank is taken from a blank with eight. No cell was tested for whether bonds still join the silica to the hafnia.", "check_against_measurements": "At this dose the method failed its check. With La, Al and Y, mean shifts from the blank were 0.165 V off, where predicting no shift gives 0.166, though the three came out in the measured order. From the stack with no layer, which wasn't the check's zero, they were 0.05 V off. The measured values were interpolated or scaled from other doses, and the other elements and quantities are unchecked at this one. Measured with Gd alone, in other stacks: about −0.35 V from a cap of unknown dose, though +0.11 V without the gate's silicon overlayer (Caraveo-Frescas et al., Applied Physics Letters, 2012). No measured shift was compared for Sm.", "limits": "There is no silicon channel, gate metal or fixed charge, and the layer was put at the interface by hand. The potentials have no explicit long-range electrostatics. PET-MAD's energies favour large dipoles more than r²SCAN's do, so it probably exaggerates differences between layers. The slab's free faces can set its gap. The melt's height is fixed by an assumed volume for each oxide, which the added thickness mostly repeats.", "note": "This is one small glass. Its step scatters from glass to glass by 0.6 to 1.2 V, depending on the layer, so only the mean of many is a prediction. A state's shares are of its weight inside VASP's PAW spheres, and another division would give other shares.", "caution": "Some of these results are doubtful; see the notes after them.", "zero_of_the_shifts": "The blank only adds HfO₂ to HfO₂, which should shift nothing, yet its vacuum step lies 0.21 ± 0.05 V from that of the stack with no layer, for an unknown cause. So the zero of these shifts is unsure by about that much, and those from the blank were mostly more negative than the measured ones.", "threshold_shift_of_all_cells_V": {"mean": -0.301, "standard_error": 0.076, "cells": 128, "mean_from_the_stack_with_no_layer": -0.088}, "r2SCAN": {"vacuum_step_hafnia_less_silica_eV": -0.063, "slab_gap_eV": 3.651, "highest_filled_state_shares": {"O": 0.95, "Si": 0.0, "Hf": 0.05, "Gd": 0.0, "Sm": 0.0}, "lowest_empty_state_shares": {"O": 0.44, "Si": 0.46, "Hf": 0.01, "Gd": 0.02, "Sm": 0.07}, "threshold_shift_V": -1.318, "largest_force_left_eV_per_angstrom": 1.472, "dopants": {"Gd": {"effective_coordination_number": 5.66, "oxygen_bond_angstrom": 2.322, "share_of_its_oxygens_on_Si": 0.73, "share_of_its_oxygens_on_Hf": 0.55}, "Sm": {"effective_coordination_number": 5.14, "oxygen_bond_angstrom": 2.36, "share_of_its_oxygens_on_Si": 0.58, "share_of_its_oxygens_on_Hf": 0.58}}, "Si_O_Si_bridges": 40, "oxygens_on_one_Si": 15, "O_O_bonds": 0}, "structure_from_the_learned_potentials": {"cell_angstrom": [10.5, 10.5, 28.0], "elements": "O O Si O O O O O O O Si O O O Si Si O O Si Si O O Si Si O O Si O Si Si O Si Si Si Si Si O Si Si O Si O Si O O O O O Si O O O O O O Si O O O O O O O Si O O Si O O O O O Hf O O Hf O O O O O Hf Hf Hf O Hf O O O O Hf O O O Hf O O Hf Hf O O O O O O O Hf O O O Hf Hf Hf O O O O O O O O Hf O O O Hf Hf Hf O Hf O Hf O O Hf O O O O Hf Hf Hf O O Gd Sm Gd O O O Sm O O O", "tags": "0101110100101101000010010111110001110000000001010000111101111101111110002112122122111122222122111122112112122111211221212211211212222112112212211111111111", "positions_angstrom": [[8.918, 8.432, 8.394], [2.526, 0.745, 13.358], [9.775, 1.052, 7.161], [6.39, 2.667, 14.732], [10.418, 7.992, 10.501], [5.574, 1.282, 11.268], [4.837, 8.443, 7.992], [2.227, 6.647, 11.059], [6.283, 1.078, 8.608], [0.777, 1.049, 6.573], [5.962, 6.493, 13.879], [5.702, 6.305, 5.564], [0.618, 0.614, 11.249], [5.152, 6.732, 10.006], [7.134, 6.383, 6.436], [6.457, 1.008, 14.876], [3.78, 4.45, 5.309], [2.109, 9.531, 5.448], [1.842, 8.138, 6.29], [5.511, 2.351, 7.962], [10.433, 0.146, 13.603], [2.535, 3.349, 7.263], [4.111, 5.93, 5.96], [8.806, 3.785, 10.597], [6.579, 3.515, 7.74], [8.395, 9.732, 10.712], [0.429, 1.586, 9.934], [4.074, 4.584, 11.723], [1.023, 7.609, 11.627], [8.882, 8.365, 10.023], [4.159, 5.885, 7.584], [8.142, 3.76, 7.462], [2.794, 3.078, 8.832], [3.646, 1.366, 14.418], [2.635, 5.037, 11.22], [0.04, 5.171, 12.676], [8.94, 2.442, 6.861], [2.239, 0.499, 6.146], [9.228, 8.556, 6.804], [8.087, 7.658, 6.034], [5.133, 6.892, 8.427], [8.111, 5.044, 6.437], [3.501, 2.99, 5.998], [4.367, 2.756, 9.031], [4.866, 2.257, 6.488], [10.237, 2.885, 10.518], [2.849, 6.98, 5.641], [6.858, 4.839, 10.878], [3.508, 9.333, 8.322], [3.264, 0.193, 7.428], [6.653, 6.576, 7.978], [2.259, 8.384, 7.859], [7.808, 7.232, 10.451], [0.287, 6.777, 12.819], [1.488, 4.496, 12.293], [1.267, 0.002, 12.663], [0.204, 7.961, 6.346], [2.403, 4.354, 9.731], [7.943, 2.676, 11.472], [5.972, 6.968, 12.347], [8.861, 2.193, 15.498], [3.545, 1.173, 16.013], [8.663, 4.085, 8.973], [5.286, 0.663, 9.89], [4.086, 10.105, 9.703], [9.403, 4.98, 11.545], [6.502, 6.411, 10.912], [1.918, 1.817, 9.337], [10.163, 4.562, 14.125], [9.102, 10.183, 6.552], [2.8, 1.732, 5.216], [9.939, 0.973, 8.78], [10.253, 7.959, 22.358], [3.237, 6.939, 18.184], [3.408, 4.369, 16.629], [6.753, 2.711, 22.36], [10.329, 1.257, 17.75], [1.506, 4.004, 22.732], [3.253, 1.236, 20.97], [5.151, 10.476, 19.153], [10.251, 9.211, 20.774], [3.253, 2.71, 22.358], [2.1, 0.946, 17.344], [10.085, 6.058, 17.868], [3.351, 9.409, 17.421], [10.209, 3.045, 18.718], [8.503, 1.566, 22.784], [3.253, 6.487, 20.972], [6.754, 6.486, 20.972], [8.501, 9.254, 22.732], [8.503, 5.374, 21.259], [8.64, 6.676, 16.66], [10.254, 6.488, 20.968], [1.502, 1.564, 22.782], [10.166, 9.823, 18.532], [6.738, 7.618, 14.727], [1.009, 9.804, 16.558], [6.712, 0.99, 18.357], [3.253, 7.96, 22.359], [5.003, 1.564, 22.784], [0.374, 7.888, 18.313], [1.111, 6.245, 16.334], [10.252, 1.237, 20.972], [5.005, 5.182, 19.163], [8.635, 5.204, 19.085], [5.004, 6.814, 22.784], [4.995, 4.234, 15.384], [6.752, 9.21, 20.776], [10.252, 3.961, 20.778], [1.479, 0.001, 19.162], [6.744, 4.173, 18.638], [7.498, 8.258, 16.408], [6.754, 7.959, 22.359], [6.533, 4.635, 16.675], [8.976, 9.608, 16.679], [4.999, 4.005, 22.733], [8.5, 4.006, 22.734], [3.754, 3.008, 14.194], [6.753, 1.237, 20.972], [6.143, 8.156, 17.798], [8.505, 6.814, 22.784], [5.003, 0.124, 21.259], [1.895, 2.815, 18.32], [1.243, 5.227, 19.099], [3.253, 3.96, 20.774], [3.108, 4.63, 18.589], [4.47, 8.57, 18.734], [1.502, 0.124, 21.257], [8.187, 2.614, 18.628], [5.003, 5.374, 21.26], [5.002, 9.254, 22.732], [8.502, 0.125, 21.259], [6.753, 3.959, 20.776], [1.641, 8.971, 12.287], [1.914, 7.938, 17.037], [1.501, 9.255, 22.73], [7.67, 0.301, 14.064], [8.381, 10.465, 19.175], [3.253, 9.209, 20.775], [10.253, 2.71, 22.36], [9.958, 0.659, 15.585], [1.502, 5.374, 21.26], [1.502, 6.814, 22.784], [10.129, 4.141, 17.036], [5.827, 3.422, 12.177], [1.402, 4.037, 15.503], [8.284, 4.164, 15.329], [6.643, 4.968, 13.891], [5.587, 2.602, 18.354], [6.526, 0.455, 16.426], [8.618, 0.681, 12.18], [5.066, 0.63, 14.07], [4.574, 6.053, 14.63], [1.12, 1.886, 15.676]]}, "structure_after_r2SCAN": {"cell_angstrom": [10.5, 10.5, 28.0], "elements": "O O Si O O O O O O O Si O O O Si Si O O Si Si O O Si Si O O Si O Si Si O Si Si Si Si Si O Si Si O Si O Si O O O O O Si O O O O O O Si O O O O O O O Si O O Si O O O O O Hf O O Hf O O O O O Hf Hf Hf O Hf O O O O Hf O O O Hf O O Hf Hf O O O O O O O Hf O O O Hf Hf Hf O O O O O O O O Hf O O O Hf Hf Hf O Hf O Hf O O Hf O O O O Hf Hf Hf O O Gd Sm Gd O O O Sm O O O", "tags": "0101110100101101000010010111110001110000000001010000111101111101111110002112122122111122222122111122112112122111211221212211211212222112112212211111111111", "positions_angstrom": [[8.918, 8.432, 8.394], [2.269, 0.636, 13.247], [9.775, 1.052, 7.161], [6.214, 2.38, 14.566], [9.941, 8.374, 10.748], [5.858, 1.059, 11.281], [4.837, 8.443, 7.992], [1.78, 6.635, 10.812], [6.283, 1.078, 8.608], [0.777, 1.049, 6.573], [5.586, 6.306, 13.791], [5.702, 6.305, 5.564], [0.427, 0.588, 11.216], [5.004, 6.724, 9.981], [7.134, 6.383, 6.436], [6.189, 0.735, 14.743], [3.78, 4.45, 5.309], [2.109, 9.531, 5.448], [1.842, 8.138, 6.29], [5.511, 2.351, 7.962], [10.167, -0.26, 13.427], [2.535, 3.349, 7.263], [4.111, 5.93, 5.96], [8.719, 3.83, 10.593], [6.579, 3.515, 7.74], [7.535, 9.926, 10.184], [0.376, 1.626, 9.95], [3.867, 4.709, 11.644], [0.722, 7.656, 11.553], [8.5, 8.492, 9.951], [4.159, 5.885, 7.584], [8.142, 3.76, 7.462], [2.794, 3.078, 8.832], [3.441, 1.146, 14.266], [2.403, 5.095, 11.122], [-0.137, 5.227, 12.635], [8.94, 2.442, 6.861], [2.239, 0.499, 6.146], [9.228, 8.556, 6.804], [8.087, 7.658, 6.034], [5.133, 6.892, 8.427], [8.111, 5.044, 6.437], [3.501, 2.99, 5.998], [4.367, 2.756, 9.031], [4.866, 2.257, 6.488], [10.143, 2.893, 10.544], [2.849, 6.98, 5.641], [6.746, 4.837, 10.787], [3.508, 9.333, 8.322], [3.264, 0.193, 7.428], [6.653, 6.576, 7.978], [2.259, 8.384, 7.859], [7.55, 7.329, 10.49], [0.096, 6.837, 12.81], [1.314, 4.552, 12.252], [1.044, -0.142, 12.568], [0.204, 7.961, 6.346], [2.284, 4.363, 9.654], [7.873, 2.786, 11.553], [5.687, 6.889, 12.312], [8.963, 2.049, 14.743], [3.27, 1.041, 15.862], [8.663, 4.085, 8.973], [5.751, 0.235, 9.935], [4.26, 10.039, 9.689], [9.305, 5.105, 11.415], [6.308, 6.377, 10.909], [1.884, 1.838, 9.384], [9.864, 4.573, 14.001], [9.102, 10.183, 6.552], [2.8, 1.732, 5.216], [9.939, 0.973, 8.78], [9.775, 7.588, 22.104], [2.764, 6.603, 17.965], [3.033, 4.072, 16.379], [6.275, 2.34, 22.107], [9.8, 0.927, 17.431], [1.028, 3.634, 22.479], [2.775, 0.865, 20.717], [4.66, 10.13, 18.907], [9.773, 8.84, 20.521], [2.775, 2.339, 22.105], [1.754, 0.548, 17.078], [9.669, 5.704, 17.748], [2.913, 9.06, 17.133], [9.744, 2.624, 18.499], [8.025, 1.195, 22.531], [2.775, 6.116, 20.719], [6.276, 6.115, 20.719], [8.023, 8.884, 22.479], [8.025, 5.003, 21.006], [8.249, 6.282, 16.479], [9.776, 6.118, 20.715], [1.024, 1.193, 22.529], [9.719, 9.498, 18.266], [6.363, 7.411, 14.654], [0.558, 9.433, 16.354], [6.254, 0.69, 18.227], [2.775, 7.589, 22.106], [4.525, 1.193, 22.53], [-0.074, 7.556, 18.108], [0.672, 5.851, 16.241], [9.774, 0.866, 20.718], [4.545, 4.844, 18.916], [8.14, 4.89, 18.88], [4.526, 6.443, 22.531], [4.644, 4.002, 15.197], [6.274, 8.839, 20.522], [9.774, 3.59, 20.524], [1.004, -0.276, 18.902], [6.296, 3.851, 18.412], [7.127, 7.862, 16.346], [6.276, 7.588, 22.106], [6.156, 4.321, 16.469], [8.553, 9.235, 16.461], [4.521, 3.634, 22.479], [8.022, 3.635, 22.481], [3.661, 2.743, 13.901], [6.275, 0.866, 20.719], [5.672, 7.773, 17.634], [8.027, 6.443, 22.531], [4.525, -0.247, 21.006], [1.422, 2.509, 17.92], [0.795, 4.856, 18.884], [2.775, 3.589, 20.521], [2.671, 4.349, 18.314], [3.995, 8.235, 18.502], [1.024, -0.247, 21.004], [7.729, 2.28, 18.44], [4.525, 5.003, 21.006], [4.524, 8.883, 22.479], [8.024, -0.246, 21.006], [6.275, 3.588, 20.523], [1.597, 8.905, 12.12], [1.437, 7.582, 16.797], [1.023, 8.884, 22.477], [7.48, 0.025, 14.045], [7.932, 10.117, 18.934], [2.775, 8.838, 20.522], [9.775, 2.339, 22.107], [9.534, 0.306, 15.324], [1.024, 5.004, 21.006], [1.024, 6.443, 22.531], [9.614, 3.775, 16.877], [5.553, 3.302, 11.96], [0.92, 3.542, 15.38], [7.979, 3.887, 15.083], [6.259, 4.772, 13.727], [5.135, 2.289, 18.151], [6.224, 0.253, 16.297], [8.346, 0.676, 12.094], [4.812, 0.313, 13.96], [4.209, 5.848, 14.529], [0.815, 1.318, 15.444]]}, "notes_on_the_results": {"known_limit": "Where our DFT code holds a lanthanide's 4f shell in the core, it uses pslibrary's PAW files with an added f projector. That projector was set by agreement with VASP, so a repeat in VASP isn't wholly independent. "}, "run_times": ["melt and quench of 2 cells with the learned potential PET-MAD, 64 runs (154 atoms): 2,703 to 4,880 s each on 4 vCPUs (AMD EPYC).", "r²SCAN relaxation in VASP, 128 runs (154 atoms): 825 to 3,685 s each on 16 vCPUs (AMD EPYC, Intel Xeon).", "HSE06 single point in VASP, 4 runs (154 atoms): 1,452 to 1,565 s each on 16 vCPUs (AMD EPYC)."]}